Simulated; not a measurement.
{"formula": "Y6TcO12", "space_group": "R-3", "property": "electric field gradients and quadrupole couplings", "method": {"name": "r²SCAN", "program": "dft", "known_error": "In our tests on 74 crystals, none a known magnet or with a U, 83 quadrupole couplings lay typically 10% from the measured ones, but small ones can be far off, and in four salts with nearly degenerate d orbitals Fe's Mössbauer splittings were mostly 1.6 to 3 times too large."}, "notes": ["The gradients are for atoms at rest. Vzz is the tensor's principal value of largest size. A coupling is the size of eQVzz/h, for the isotope's tabulated quadrupole moment Q (Stone, IAEA, INDC(NDS)-0833, 2021). A site's number counts its element's sites in the structure's order.", "The gradients are those of the magnetic state, whose order, uneven filling of the orbitals or slight distortion can give a site a gradient or an asymmetry that the structure's symmetry forbids. Where it makes a site's atoms differ, the largest is given. An NQR line leaves out the hyperfine field of that order, which would split it.", "The remaining notes are on the crystal's structure and ground state.", "r²SCAN can choose the wrong magnetic order, or give one to a crystal that really has none."], "caution": "Some of these results are doubtful; see the notes after them.", "structure": {"cell": {"a": 9.744, "c": 9.316}, "sites": [["Y", "18f", 0.0428, 0.2549, 0.6445], ["Tc", "3a", 0, 0, 0], ["O", "18f", 0.0325, 0.2239, 0.4007], ["O", "18f", 0.0392, 0.1839, 0.8893]], "relaxed_in": "r²SCAN", "starting_structure": "a calculated one from the Open Quantum Materials Database"}, "values": {"sites": {"Y": {"Vzz_1e21_V_per_m2": -13.6, "asymmetry": 0.39}, "Tc": {"Vzz_1e21_V_per_m2": -12.4, "asymmetry": 0.0, "isotope": "99Tc", "quadrupole_coupling_size_MHz": 38.7, "highest_NQR_line_MHz": 6.45}, "O1": {"Vzz_1e21_V_per_m2": 2.54, "asymmetry": 0.89, "Vzz_axis": "at 87° to its shortest bond (to Y)", "isotope": "17O", "quadrupole_coupling_size_MHz": 1.57, "highest_NQR_line_MHz": 0.422}, "O2": {"Vzz_1e21_V_per_m2": -2.78, "asymmetry": 0.88, "Vzz_axis": "at 85° to its shortest bond (to Tc)", "isotope": "17O", "quadrupole_coupling_size_MHz": 1.72, "highest_NQR_line_MHz": 0.464}}}, "ground_state": {"method": "r²SCAN", "program": "dft", "energy_above_hull_meV_per_atom": 6, "magnetic_order": "ferromagnetic", "kind_of_order_is_decided_in_this_method": false}, "notes_on_the_results": {"notes": ["By Löwdin's projections, O1's p orbital along the axis of Vzz holds 1.65 electrons, and the two across it 1.68 each on average; O2's p orbital along the axis of Vzz holds 1.70 electrons, and the two across it 1.62 each on average. These counts move charge from anions to cations, so they compare only between sites with like neighbours, and to about 0.03 electron. In our tests an imbalance of under 0.2 electron followed the gradient poorly.", "Where the asymmetry is near 1, Vzz's sign and axis say little.", "The remaining notes are on the crystal's structure and ground state.", "The magnetic order is undecided, since the lowest states are too close to rank with confidence.", "The gap depends on the order: in r²SCAN and on the same k-points, another state, with opposed spins and no net moment, has a gap that is 0.11 eV wider.", "Without a U, the gap in r²SCAN of a compound with moments on an open d shell can be several times too narrow."]}, "run_times": {"this_property": ["r²SCAN single point with electric field gradients (19 atoms, 160 k-points, spin-polarised): 20 s on 16 vCPUs (Intel Xeon).", "r²SCAN single point (19 atoms, 160 k-points, spin-polarised): 29 s on 16 vCPUs (Intel Xeon).", "Together these used 13 vCPU-minutes."]}}